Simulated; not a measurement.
{"formula": "Ba4ScRe2O12", "space_group": "R-3m", "property": "relaxed structure and formation energy", "method": {"name": "r²SCAN", "program": "dft", "known_error": "On oxides and halides in our tests, it missed measured formation enthalpies by 0.07 eV per atom and volumes by 1% on average. Its competing phases and elements may have used any of our builds. Put on one zero, their energies agreed within 0.13 meV per atom in nine of ten, but about one magnetic run in fifty ended in another state."}, "notes": ["A learned potential took the relaxation's first steps, and DFT finished it. No distortion of lower symmetry was looked for, except any that an order of spins or orbitals brings, so the crystal may be unstable against one.", "The values with spin–orbit coupling rest on a further run, with no atom moved and the spins started along c. All the others leave it out.", "The hull is built from a list of measured and predicted phases of these elements, in the same method. Most of those were relaxed by a learned potential and then loosely by DFT, which in a few left the potential's cell as it was.", "In our tests the cohesive energies of 22 transition metals missed by 0.4 eV per atom on average, and a compound carries its elements' errors in proportion.", "The states at the Fermi level are averaged over about 0.1 eV.", "A label such as Ba1 counts that element's sites, in the structure's order.", "The formation energy is relative to bcc Ba, hcp Sc (ferromagnetic in r²SCAN, unlike the real metal; the moments lower that metal by about 40 meV per Sc atom), hcp Re and O₂ molecules.", "Our list of phases has no other structure of this formula, so none was compared.", "Without a U, r²SCAN can turn an insulating oxide or halide with moments into a metal.", "r²SCAN can give a metal moments that are too large, or that the real one lacks, and can choose the wrong order."], "caution": "Some of these results are doubtful; see the notes after them.", "structure": {"cell": {"a": 5.749, "c": 27.866}, "sites": [["Ba", "6c", 0, 0, 0.1326], ["Ba", "6c", 0, 0, 0.2904], ["Sc", "3a", 0, 0, 0], ["Re", "6c", 0, 0, 0.4198], ["O", "18h", 0.1567, 0.8433, 0.454], ["O", "18h", 0.1587, 0.8413, 0.6234]], "relaxed_in": "r²SCAN", "before_relaxation": {"source": "a guess, made by putting other elements into another crystal's structure, and relaxing or resizing it with learned potentials", "space_group": "R-3m", "cell": {"a": 5.742, "c": 27.867}, "sites": [["Ba", "6c", 0, 0, 0.1326], ["Ba", "6c", 0, 0, 0.2904], ["Sc", "3a", 0, 0, 0], ["Re", "6c", 0, 0, 0.42], ["O", "18h", 0.1569, 0.8431, 0.4541], ["O", "18h", 0.1586, 0.8414, 0.6234]]}}, "values": {"formation_energy_eV_per_atom": -2.796, "energy_above_hull_meV_per_atom": 0, "cohesive_energy_eV_per_atom": 6.02, "band_gap_eV": 0.0, "states_at_fermi_level_per_eV_per_atom": 0.25, "unenhanced_sommerfeld_coefficient_mJ_per_K2_per_mol_of_atoms": 0.59, "density_g_per_cm3": 7.24, "volume_Å3_per_atom": 13.99, "magnetic_order": "ferromagnetic", "kind_of_order_is_decided_in_this_method": true, "net_moment_μB_per_formula_unit": 1.0, "formation_energy_with_spin_orbit_eV_per_atom": -2.79, "band_gap_with_spin_orbit_eV": 0.0, "states_at_fermi_level_with_spin_orbit_per_eV_per_atom": 0.31, "dimensions_of_bonding": 3, "is_polar": false, "nearest_neighbours_Å": {"Re–O": 1.83, "Sc–O": 2.12, "Ba–O": 2.79}, "neighbours": {"Ba1": "12 O (3 at 2.84, 6 at 2.90 and 3 at 3.04 Å) [BaO₁₂ anticuboctahedron]", "Ba2": "12 O (3 at 2.79, 3 at 2.87 and 6 at 2.88 Å) [BaO₁₂ cuboctahedron]", "Sc": "6 O at 2.12 Å [ScO₆ octahedron]", "Re": "6 O (3 at 1.83 and 3 at 1.99 Å) [ReO₆ octahedron, angles 87 to 95°]", "O1": "1 Re at 1.83 Å and 4 Ba (1 at 2.79, 1 at 2.84 and 2 at 2.90 Å)", "O2": "1 Re at 1.99 Å, 1 Sc at 2.12 Å (Re–O–Sc 177°) and 4 Ba (1 at 2.87, 2 at 2.88 and 1 at 3.04 Å)"}, "shortest_distances_of_other_pairs_Å": {"Ba–Sc": 3.53, "Ba–Re": 3.53, "Ba–Ba": 3.82}, "lowest_mixture_of_other_formulas": [{"formula": "Ba6ScRe3O18", "space_group": "C2/m", "share_of_atoms": 0.737, "formation_energy_eV_per_atom": -2.734, "structure_is_by_analogy": true}, {"formula": "Ba2ScReO6", "space_group": "Fm-3m", "share_of_atoms": 0.263, "formation_energy_eV_per_atom": -2.948, "structure_is_from": "the Materials Project"}], "energy_above_that_mixture_meV_per_atom": -6}, "notes_on_the_results": {"notes": ["Through its 12 O, Ba1 shares faces with 7 Ba, 1 Sc and 3 Re, and corners with 9 Ba and 3 Re. Through its 12 O, Ba2 shares faces with 7 Ba, 3 Sc and 4 Re, and corners with 9 Ba. Through its 6 O, Sc shares faces with 8 Ba, and corners with 6 Re. Through its 6 O, Re shares faces with 7 Ba, and corners with 3 Ba and 3 Sc.", "The relaxed crystal is itself among the listed phases, one built by analogy with a form of Ba₄MnRe₂O₁₂.", "The Re ions lie on a symmetry axis and, by a rough count from the net moment, may have their d level partly filled. Uniform strains that split it led to no clearly lower state, but no run started from a Jahn–Teller distortion that alternates from ion to ion. So r²SCAN could have missed a gap that needs such a distortion, or an order of the orbitals or charges.", "Its Fermi level lies about 0.2 eV above a gap of about 2.3 eV, with 1 electron between them for every 19 atoms."]}, "run_times": {"relaxation_and_ground_state": ["The learned potential PET-MAD, first guess at the structure, which DFT may not use (19 atoms): 12 s on 4 vCPUs (Intel Xeon).", "r²SCAN single point, 4 runs (19 atoms): from 14 s (108 k-points, light settings) to 67 s (108 k-points, spin-polarised, light settings) on 4 vCPUs (Intel Xeon), summing to 2.2 min.", "r²SCAN single point, 15 runs (spin-polarised): from 8 s (38 atoms, 64 k-points, light settings) to 4.8 min (76 atoms, 64 k-points, light settings) on 16 vCPUs, summing to 9.4 min.", "r²SCAN relaxation, 4 runs (spin-polarised): from 10 s (19 atoms, 196 k-points, 5 steps) to 84 s (19 atoms, 160 k-points, 8 steps) on 16 vCPUs, summing to 3.2 min.", "r²SCAN single point with band energies, 2 runs (19 atoms, 392 k-points, spin-polarised): 20 s (bands at 98 k-points) and 41 s (bands at 20 k-points) on 16 vCPUs.", "r²SCAN single point with density of states (19 atoms, 108 k-points, 864-point k-mesh for the density of states, spin-polarised): 28 s on 16 vCPUs (Intel Xeon).", "r²SCAN+SOC single point with density of states (19 atoms, 108 k-points, 864-point k-mesh for the density of states): 37 s on 16 vCPUs (AMD EPYC).", "Together these used 4.1 vCPU-hours."]}}